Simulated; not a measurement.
{"formula": "CrZn6", "space_group": "Fm-3m", "property": "plasma frequency and Fermi velocity", "method": {"name": "r²SCAN", "program": "The DFT code and BoltzTraP2 26.3.1", "known_error": "In our tests on 28 metals, its plasma frequencies missed the measured ones by 13% in the median and were mostly too high, most of all in the magnets Fe and FeSn, at 1.7 and 2.6 times the measured."}, "notes": ["BoltzTraP2 interpolated the bands from 630 irreducible k-points. The sums over the Fermi surface are at 300 K, without spin–orbit coupling, averaged over magnetic domains. The plasma frequency is Drude's, unscreened. All electrons are taken to have one mean free path λ, which isn't calculated. Correlations that make electrons heavier are left out.", "These are the figures of the magnetic order that is given, and can change much with that order.", "The remaining notes are on the crystal's structure and ground state.", "r²SCAN puts the magnetic metals Cr, Fe and Co too low in energy beside many of their compounds, so one that has been made can seem unstable, most of all where that element is among its competing phases.", "r²SCAN can give a metal moments that are too large, or that the real one lacks, and can choose the wrong order."], "caution": "The crystal's structure or ground state is in some doubt; see the notes after the results.", "values": {"plasma_frequency_eV": 4.2, "rms_fermi_velocity_1e5_m_per_s": 5.61, "resistivity_times_mean_free_path_1e-16_ohm_m2": 16.9}, "structure": {"cell": {"a": 7.535}, "sites": [["Cr", "4a", 0, 0, 0], ["Zn", "24d", 0, 0.25, 0.25]], "relaxed_in": "r²SCAN", "starting_structure": "a guess, made by putting other elements into another crystal's structure, and relaxing or resizing it with learned potentials"}, "ground_state": {"method": "r²SCAN", "program": "dft", "energy_above_hull_meV_per_atom": 62, "magnetic_order": "antiferromagnetic"}, "notes_on_the_results": {"notes": ["On their own k-mesh, these sums have 0.33 states per eV and atom at the Fermi level.", "The remaining notes are on the crystal's structure and ground state.", "In its magnetic order, a distortion strains the crystal by up to 0.3%, which is averaged out in the structure that is given."]}, "run_times": {"this_property": ["r²SCAN single point with band energies, 7 runs (14 atoms, 400 k-points, spin-polarised): from 15 s (bands at 48 k-points) to 60 s (bands at 320 k-points) on 16 vCPUs (AMD EPYC), summing to 4.4 min.", "BoltzTraP2, band interpolation and Boltzmann transport, 4 runs (14 atoms, 12 bands): from 6 s (105 irreducible k-points) to 12 s (630 irreducible k-points) on 4 vCPUs (AMD EPYC), summing to 31 s.", "Together these used 72 vCPU-minutes."]}}